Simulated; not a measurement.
{"material": "amorphous Al₅₉P₂₃Si₁₈ oxide", "family": "silicate glasses and oxynitrides", "design": {"base": "Al", "second": "Si", "second_percent": 18, "third": "P", "third_percent": 23, "fourth": null, "fourth_percent": 0, "nitrogen": 0}, "nominal_atomic_percent": {"Al": 20.92, "O": 64.54, "P": 8.16, "Si": 6.38}, "method": "One cell of this glass, which learned potentials quenched from the melt and DFT then relaxed. One cell's values scatter about the glass's. Springs kept the hot anions from pairing. So fast a quench leaves more disorder than a real glass has, and the composition may really crystallise or unmix. VASP then calculated the cells in r²SCAN+rVV10 at one k-point, without spin. A learned potential proposes how the ions follow a strain or a field, and directions in which it slides are pinned. That can leave one cell's modulus a fifth too high. The moduli are Voigt's averages, an upper bound. Neighbours are counted within 1.32 times the cation's usual distance to its three nearest anions, and their means are over the cations. The mean bond length averages each kind of bond's median. The formation energy is from the elements' crystals and molecules, with no correction. The electrons' responses are plain r²SCAN's. The spectrum is of independent electrons on a finer mesh, with the empty bands raised by HSE06's shift. Tauc's line is fitted where α is 30,000 to 200,000 per cm, and no gap is given where it ends well below the cells' lowest transitions. The index is at 633 nm, from ε∞ in a finite field, with that spectrum's dispersion.", "check_against_measurements": {"summary": "Against measurements on dense films and bulk glasses of oxides and oxynitrides, this method's mean error, and its root-mean-square error in a change, were: density 1% low and 5% (45 cases); Young's modulus 18% low and 21% (29 cases); index 1% high and 3% (34 cases); dielectric constant κ 3% low and 37% (76 cases); Tauc gap 13% low and 23% (31 cases, and 1 with no value). Over amorphous materials of all sorts, they were 1% high and 2% for 50 bond lengths, and 1% high and 13% for 53 coordination numbers. No formation energy or thermal conductivity was compared.", "properties": {"density": {"bar": "met", "least_change_taken_as_resolved": "12%"}, "Young's modulus": {"bar": "missed, with an error in a change of 21% (23% among films), against a bar of 11% and 64% for predicting no change", "least_change_taken_as_resolved": "26%"}, "refractive index": {"bar": "missed, with an error in a change of 4.1% among films, against a bar of 3.5% and 19% for predicting no change", "least_change_taken_as_resolved": "7%"}, "dielectric constant κ": {"bar": "missed, with an error in a change of 37% (45% among films), against a bar of 15% and 90% for predicting no change", "least_change_taken_as_resolved": "45%"}, "Tauc gap": {"bar": "missed, with an error in a change of 23%, against a bar of 9% and 39% for predicting no change", "least_change_taken_as_resolved": "26%"}, "mean bond length": {"bar": "missed, with an error in a change of 2.7% among films, against a bar of 2% and 22% for predicting no change", "least_change_taken_as_resolved": "4%"}, "mean coordination number": {"bar": "missed, with an error in a change of 13% (15% among films), against a bar of 10% and 69% for predicting no change", "least_change_taken_as_resolved": "17%"}}}, "atoms_in_the_cell": {"Al": 20, "O": 62, "P": 8, "Si": 6}, "density_g_per_cm3": 2.851, "youngs_modulus_gpa": 104.399, "mean_coordination": 4.294, "mean_bond_length_angstrom": 1.712, "formation_energy_ev_per_atom": -2.967, "bulk_modulus_gpa": 68.158, "shear_modulus_gpa": 41.937, "failures": [], "structure_from_the_learned_potential": {"cubic_cell_side_angstrom": 10.409, "positions_angstrom": {"Al": [[4.422, 2.669, 8.358], [4.078, 1.347, 5.379], [1.858, 4.795, 8.381], [8.813, 5.225, 2.45], [0.05, 0.558, 5.73], [9.844, 2.926, 4.076], [6.821, 9.609, 1.519], [5.908, 0.569, 9.062], [7.0, 2.204, 0.265], [7.902, 9.802, 7.536], [3.181, 2.23, 2.617], [2.128, 6.366, 0.948], [0.421, 0.285, 2.867], [8.021, 0.04, 4.536], [5.999, 4.625, 1.564], [2.486, 9.102, 4.634], [5.009, 8.15, 8.238], [6.069, 6.389, 4.066], [2.987, 10.179, 9.482], [6.798, 2.04, 6.447]], "O": [[1.035, 3.721, 4.303], [1.247, 10.246, 9.627], [7.7, 3.554, 6.665], [3.402, 3.768, 3.477], [4.12, 0.837, 8.705], [7.014, 2.121, 4.628], [3.298, 8.752, 8.397], [7.14, 1.01, 7.817], [3.158, 8.861, 2.984], [8.146, 8.47, 1.612], [2.286, 7.972, 5.92], [2.678, 3.125, 8.853], [9.081, 6.889, 9.129], [2.446, 4.966, 10.353], [7.005, 5.496, 2.704], [2.245, 5.885, 2.662], [9.543, 1.149, 4.023], [9.886, 0.975, 1.515], [5.115, 7.932, 6.543], [0.882, 0.237, 7.265], [4.432, 5.267, 1.796], [7.996, 8.094, 7.067], [5.303, 8.722, 1.597], [8.828, 0.102, 6.135], [3.19, 7.706, 0.774], [6.967, 0.355, 2.916], [8.596, 2.727, 0.058], [5.012, 2.211, 6.604], [1.827, 1.298, 2.828], [6.23, 9.285, 8.665], [9.506, 3.5, 2.383], [6.69, 0.458, 0.312], [3.483, 2.662, 0.963], [4.873, 4.462, 8.229], [5.804, 2.398, 9.451], [0.741, 8.33, 8.075], [0.861, 2.951, 0.441], [5.052, 6.737, 9.284], [8.998, 5.68, 6.655], [4.353, 5.93, 4.157], [0.56, 6.819, 0.325], [0.122, 8.954, 2.375], [0.17, 4.946, 9.049], [9.453, 6.768, 2.97], [9.02, 5.355, 0.662], [6.367, 2.838, 1.952], [0.09, 2.386, 5.972], [6.979, 5.797, 8.128], [5.904, 8.104, 4.113], [3.996, 9.962, 5.249], [6.314, 4.832, 10.296], [8.648, 8.879, 4.002], [8.82, 4.354, 4.54], [3.468, 10.128, 0.78], [4.644, 1.595, 3.605], [2.533, 2.109, 5.612], [6.848, 5.574, 5.401], [2.46, 6.352, 8.029], [1.689, 4.234, 6.688], [6.487, 10.165, 5.566], [1.047, 10.054, 4.584], [9.305, 9.891, 8.729]], "P": [[8.057, 4.758, 5.819], [3.777, 8.856, 1.586], [1.418, 3.168, 5.675], [3.557, 5.217, 3.078], [9.218, 8.268, 2.722], [0.371, 9.816, 8.443], [5.753, 5.423, 8.989], [9.941, 5.945, 10.016]], "Si": [[6.246, 1.779, 3.258], [5.415, 8.969, 5.374], [2.365, 3.339, 0.063], [9.837, 2.473, 1.034], [2.202, 7.805, 7.496], [8.276, 6.718, 7.731]]}}, "structure_relaxed_by_dft": {"cubic_cell_side_angstrom": 10.43, "positions_angstrom": {"Al": [[4.431, 2.676, 8.374], [4.093, 1.357, 5.389], [1.858, 4.803, 8.392], [8.835, 5.244, 2.459], [0.036, 0.552, 5.741], [9.852, 2.934, 4.092], [6.834, 9.636, 1.522], [5.921, 0.574, 9.082], [7.012, 2.213, 0.264], [7.926, 9.818, 7.569], [3.192, 2.224, 2.617], [2.145, 6.373, 0.942], [0.422, 0.291, 2.877], [8.03, 0.04, 4.541], [6.021, 4.635, 1.569], [2.488, 9.141, 4.636], [5.021, 8.175, 8.253], [6.076, 6.389, 4.079], [2.995, 10.198, 9.5], [6.813, 2.046, 6.459]], "O": [[1.032, 3.713, 4.321], [1.254, 10.258, 9.636], [7.72, 3.557, 6.67], [3.392, 3.767, 3.467], [4.129, 0.839, 8.726], [7.033, 2.137, 4.637], [3.304, 8.765, 8.417], [7.148, 1.002, 7.822], [3.167, 8.888, 2.99], [8.162, 8.498, 1.607], [2.297, 8.011, 5.927], [2.685, 3.127, 8.867], [9.098, 6.891, 9.156], [2.459, 4.97, 10.369], [7.022, 5.504, 2.716], [2.258, 5.889, 2.658], [9.553, 1.154, 4.037], [9.909, 0.993, 1.531], [5.129, 7.971, 6.557], [0.868, 0.231, 7.276], [4.448, 5.259, 1.802], [7.992, 8.11, 7.106], [5.314, 8.756, 1.616], [8.837, 0.085, 6.146], [3.216, 7.709, 0.797], [6.982, 0.363, 2.918], [8.609, 2.743, 0.068], [5.026, 2.219, 6.619], [1.851, 1.27, 2.827], [6.24, 9.309, 8.698], [9.526, 3.517, 2.398], [6.705, 0.467, 0.315], [3.491, 2.656, 0.961], [4.881, 4.468, 8.262], [5.818, 2.402, 9.467], [0.743, 8.348, 8.087], [0.861, 2.971, 0.448], [5.067, 6.753, 9.283], [8.999, 5.697, 6.671], [4.363, 5.913, 4.162], [0.583, 6.833, 0.31], [0.111, 8.986, 2.375], [0.175, 4.962, 9.068], [9.465, 6.797, 2.964], [9.069, 5.371, 0.674], [6.384, 2.847, 1.955], [0.092, 2.373, 5.983], [6.994, 5.787, 8.153], [5.904, 8.104, 4.12], [4.001, 9.993, 5.251], [6.318, 4.852, 10.323], [8.652, 8.906, 3.995], [8.844, 4.37, 4.559], [3.477, 10.133, 0.774], [4.659, 1.613, 3.616], [2.547, 2.119, 5.625], [6.857, 5.57, 5.41], [2.457, 6.36, 8.025], [1.677, 4.219, 6.71], [6.488, 10.201, 5.543], [1.036, 10.079, 4.594], [9.332, 9.907, 8.751]], "P": [[8.071, 4.766, 5.832], [3.789, 8.872, 1.596], [1.418, 3.159, 5.692], [3.566, 5.214, 3.075], [9.23, 8.296, 2.72], [0.374, 9.831, 8.456], [5.762, 5.434, 9.013], [9.974, 5.959, 10.037]], "Si": [[6.262, 1.79, 3.264], [5.422, 8.994, 5.371], [2.373, 3.34, 0.06], [9.855, 2.492, 1.044], [2.209, 7.821, 7.504], [8.28, 6.727, 7.761]]}}, "run_times": ["melt and quench on the learned potential PET-MAD-S 1.6 (with VASP's single points, to correct its pressure), 6 runs (96 to 104 atoms): 4,772 to 5,291 s each on 4 vCPUs (Intel Xeon).", "r²SCAN+rVV10 relaxation in VASP, 6 runs (96 to 104 atoms): 235 to 337 s each on 16 vCPUs (AMD EPYC).", "r²SCAN response to a field in VASP, 4 runs (96 to 104 atoms): 905 to 1,667 s each on 16 vCPUs (AMD EPYC).", "r²SCAN+rVV10 force constants in VASP, 4 runs (96 to 104 atoms): 578 to 780 s each on 16 vCPUs (AMD EPYC).", "r²SCAN+rVV10 elastic constants in VASP, 6 runs (96 to 104 atoms): 615 to 1,275 s each on 16 vCPUs (AMD EPYC, Intel Xeon).", "HSE06 levels in VASP, 4 runs (96 to 104 atoms): 124 to 223 s each on 16 vCPUs (AMD EPYC).", "r²SCAN optical spectrum in VASP, 4 runs (96 to 104 atoms): 326 to 552 s each on 16 vCPUs (AMD EPYC).", "r²SCAN response to a field in VASP (again, by damped steps, as the Born charges had missed their sum rule) (96 atoms): 1,561 s on 16 vCPUs (AMD EPYC)."]}